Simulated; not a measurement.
{"series": "Cu in place of Zn at the dislocations of ZnSe", "what_changes": "the dislocation", "about": "These values are gathered from the members' own records, and the series may have further members that aren't given here. A pair of members is compared in the methods that have both. The methods disagree on it if two put it in opposite orders, each by more than any stated margin, and it's otherwise too close to tell if one is within that margin. Signs are counted likewise. A percentage is null where the mean size is within the margin. Agreement between methods doesn't show that they're right.", "quantities": [{"quantity": "the binding energy at the best place found, with the Fermi level at mid-gap unless a note says otherwise, in eV (positive for attraction)", "methods_and_checks": ["Plane-wave PAW DFT, on periodic arrays of dislocations 1 to 4 nm apart. r²SCAN relaxed the structures, and the other methods are single points. This kind of calculation missed its small check against measurements. In Si, r²SCAN binds neutral O 44% and neutral B 90% more strongly than measured, and neutral Au 53% more weakly, though measurements average over sites. A weaker check of sites, mostly against images of nitride alloys, passed with 9 of 10: in eight cases in GaN, AlN and diamond (four from one experiment) r²SCAN puts the solute on the observed side of the core, as its size alone would, and in GaN it picks the dislocation that gathers more Al, but not the one that gathers more Mg. Binding energies in other hosts, and the charge levels, are unchecked."], "members": [{"member": "30° Shockley partial (Se core)", "note": "Its charge is +1 at the core and −1 in the perfect crystal. Its record lists doubts.", "dielectric-dependent r²SCAN hybrid": -0.08}, {"member": "30° Shockley partial (Zn core)", "note": "Its charge is −1 at the core and −1 in the perfect crystal. Its record lists doubts."}, {"member": "perfect screw dislocation (glide set)", "note": "Its charge is −1 at the core and −1 in the perfect crystal.", "r²SCAN": 0.24, "HSE06": 0.27, "dielectric-dependent r²SCAN hybrid": 0.25}]}]}